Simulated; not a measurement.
{"title": "Sb dissolved in Re", "series": ["Guests in Re, on the host's site", "Sb in elemental metals, on the host's site"], "method": "Plane-wave PAW DFT in our DFT code, in a neutral periodic cell of the ideal crystal, of fixed size, at 0 K, with no zero-point energy or spin–orbit coupling. The learned potential PET-OMat-S 1.0 proposed starting structures, and gives none of the values. r²SCAN relaxed them with quicker settings: a 2×2×2 k-mesh, a smearing of 0.2 eV, coarser grids, larger cores for a host's late metals, and plane waves that fade out around 390 eV. r²SCAN's energies are single points at those structures, on a 6×6×5 mesh (interpolated from a coarser one) with that cutoff at 450 eV and a search for lower electronic and magnetic states, and are extrapolated from a smearing of 0.1 eV to none. PBEsol, RPBE and optB86b-vdW gave single points on the coarse mesh, with spin only where r²SCAN has moments and with those structures stretched to each one's own lattice, and take r²SCAN's correction for the mesh.", "definitions": "A solution energy is that of putting one guest atom in the crystal, and is positive where that costs energy. The guest comes from rhombohedral Sb. A removed host atom joins the host. A relaxation volume is by how much the defect would swell the crystal at a fixed shape (which the bulk modulus also assumes), from the cell's pressure. The strain energy is roughly what that swelling would take off the solution energy, and hasn't been taken off. A route's highest saddle includes the making of any vacancy, and so is its activation energy in equilibrium, along its easiest direction. Routes and sites that aren't listed aren't compared, and may be lower.", "known_errors": "These solution energies haven't been checked against measurements. In metals, solutes' activation energies by vacancies were on average 6% off the measured ones, and their differences 74%. That misses our mark for the differences. In tests, a final mesh 1.6 times as dense moved 9 solution energies by 0.03 eV on average (0.9% of their size, and 0.06 eV at most). Cells of twice the size moved 15 solution energies by 0.05 eV on average (1.4% of their size, and 0.19 eV at most). VASP in our DFT code's place moved 9 solution energies by 0.01 eV on average (0.3% of their size, and 0.03 eV at most).", "host": {"name": "Re", "structure": "hexagonal close-packed", "space_group": "P6_3/mmc (194)", "r²SCAN lattice constants, Å": [2.759, 2.759, 4.46], "r²SCAN bulk modulus, GPa": 387, "supercell": "96 sites, at least 11.04 Å from their images"}, "sites": {"on the Re site": {"solution energy, eV": {"r²SCAN": 1.44, "PBEsol": 1.42, "RPBE": 1.57, "optB86b-vdW": 1.6}, "agreement": "r²SCAN, PBEsol, RPBE and optB86b-vdW put it from 1.42 to 1.60 eV, a spread of 13% of r²SCAN's value.", "in r²SCAN": {"guest's nearest atoms' distances, Å": {"Re": [2.8, 2.8, 2.8, 2.8, 2.81, 2.81, 2.82, 2.82, 2.82, 2.82, 2.83, 2.83]}, "guest's Bader charge, e": 0.08, "guest's Bader volume, Å³": 16.2, "guest's moment, μB": 0.0, "relaxation volume, Å³": 4.7, "those distances in the perfect crystal, Å": {"Re": [2.74, 2.74, 2.74, 2.74, 2.74, 2.74, 2.76, 2.76, 2.76, 2.76, 2.76, 2.76]}, "guest's distance from the site, Å": 0.0, "largest move of a host atom, Å": 0.09, "strain energy of the fixed cell, eV": 0.02, "atoms around the guest (x y z from it, Å)": "Re 2.80 -0.02 0.00; Re 1.41 -2.42 0.00; Re -1.38 2.44 0.00; Re -2.80 -0.02 0.00; Re -1.42 -2.42 0.00; Re 1.39 2.44 0.00; Re -1.40 -0.81 2.32; Re -1.40 -0.81 -2.32; Re 0.00 1.61 -2.32; Re 0.00 1.61 2.32; Re 1.40 -0.81 2.32; Re 1.40 -0.81 -2.32"}}}, "compared": {"each route's highest saddle over the guest on its lowest site, eV": {"by vacancies": {"r²SCAN": 4.69, "PBEsol": 4.95, "RPBE": 4.46, "optB86b-vdW": 4.73}}}, "run_times": ["r²SCAN relaxation of the perfect supercell, in our DFT code (96 atoms): 49 s on 16 vCPUs (AMD EPYC).", "r²SCAN single points at the full cutoff, on the fine mesh with a search for lower electronic states, and on the coarse mesh, in our DFT code (96 atoms): 520 s on 16 vCPUs (AMD EPYC).", "single points in PBEsol, RPBE, optB86b-vdW, in our DFT code (96 atoms): 114 s on 8 vCPUs (AMD EPYC).", "relaxations of a reference crystal or molecule in each functional, in our DFT code, 4 runs (2 to 6 atoms): 7 to 57 s each on 8 vCPUs (AMD EPYC).", "a search for single sites' forms with the learned potential PET-OMat-S 1.0, which only proposes structures (96 atoms): 34 s on 4 vCPUs (AMD EPYC).", "r²SCAN relaxations of one site, in our DFT code (96 atoms): 84 s on 8 vCPUs (AMD EPYC 9755).", "r²SCAN single points at the full cutoff, on the fine mesh with a search for lower electronic states, and on the coarse mesh, in our DFT code (96 atoms): 36 s on one H100.", "single points in PBEsol, RPBE, optB86b-vdW, in our DFT code (96 atoms): 10 s on one H100."]}